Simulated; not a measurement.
{"material": "amorphous Nb₀.₈Si₀.₂O₂.₄ on 4H-SiC", "family": "amorphous insulators on GaN and silicon carbide", "design": {"channel": "4H-SiC", "host": "Nb", "guest": "Si", "share": 0.2, "nitrogen": 0}, "what": "one periodic stack of amorphous Nb₀.₈Si₀.₂O₂.₄ and 4H-SiC(0001), with two interfaces", "formula": "Nb24C120H24O84Si126", "method": "Quenched from the melt with the learned potential PET-MAD, and partly relaxed in r²SCAN with the channel's inner planes held. The barriers use this stack's line-up, HSE06 edges for the channel, and dielectric-dependent PBE0 edges for the vibrating glass. The channel is two mirrored halves, whose backs are capped with hydrogen and face each other across a gap.", "check_against_measurements": {"summary": "Barriers for holes were compared with 18 photoemission values from three groups, mostly of simple oxides on GaN. A change of insulator within one group's values was 0.63 eV off, against 1.03 eV for predicting no change, but among the metal oxides alone it was hardly better than predicting no change. Barriers for electrons failed the same check (1.6 eV off, no better than no change), and oxynitrides, the interface's own dipole and the other properties are unchecked.", "properties": {"barrier for holes": {"bar": "missed, with an error in a change of 0.63 eV, where 0.5 was allowed and predicting no change gives 1.03", "least_change_taken_as_resolved": "0.65 eV"}}, "failed": {"barrier for electrons": "an error in a change of 1.63 eV, against a bar of 0.50 and 1.60 for predicting no change"}}, "known_limit": "Against 12 measured cases on GaN and SiC, ten of this method's conduction edges were within about 0.8 eV, as often high as low. MgO's was about 3 eV too low, and that of an oxide of Al and Ti 1.5 eV too high. So a change in the barrier for electrons between insulators was no better than predicting none.", "caveats": ["By our own rule, a cell is partly crystallised if its cations' strongest Bragg peak is over half a perfect crystal's. Glassy ones have 0.15 to 0.4 of it, and some lie between.", "The hybrid's gaps of these glasses can miss those of real films by about 2 eV either way. Silica's is 9.9 eV against a measured 8.9 (Afanas'ev and Stesmans, 2000), and MgO's barriers on GaN are 2.3 eV for holes and 0.1 for electrons, against a measured 1.2 and 2.8 (Supardan and colleagues, 2019)."], "quench_ps": 14.4, "partly_crystallised": false, "strongest_bragg_peak_of_the_cations": 0.291, "barriers_ev": {"electrons": -0.033, "holes": 2.59}, "r2scan_gap_at_one_k_point_ev": 2.119, "largest_force_left_ev_angstrom": 0.243, "structure_from_learned_potential": {"lattice_angstrom": [[9.228, 5.328, 0.0], [-9.228, 5.328, 0.0], [0.0, 0.0, 48.155]], "sites_fractional": [["Si", 0.9995, 0.5062, 0.5707], ["Si", 0.1635, 0.8375, 0.57], ["Si", 0.9947, 0.9988, 0.5685], ["Si", 0.1667, 0.3362, 0.5678], ["Si", 0.3332, 0.6656, 0.5691], ["Si", 0.3274, 0.1648, 0.5693], ["Si", 0.4976, 0.4996, 0.5688], ["Si", 0.6656, 0.8318, 0.5686], ["Si", 0.5007, 0.0008, 0.5686], ["Si", 0.665, 0.3264, 0.5708], ["Si", 0.8325, 0.6673, 0.5707], ["Si", 0.8313, 0.1669, 0.5678], ["C", 0.1671, 0.6702, 0.5572], ["C", 0.3319, 0.0005, 0.5566], ["C", 0.1626, 0.1664, 0.5557], ["C", 0.3333, 0.5009, 0.5546], ["C", 0.4987, 0.8322, 0.5563], ["C", 0.4989, 0.3314, 0.5577], ["C", 0.6661, 0.6649, 0.5564], ["C", 0.8304, 0.9997, 0.5555], ["C", 0.6657, 0.1661, 0.5548], ["C", 0.83, 0.4985, 0.5576], ["C", 0.9967, 0.8329, 0.5558], ["C", 0.9992, 0.3374, 0.5569], ["Si", 0.1666, 0.6673, 0.5174], ["Si", 0.3328, 0.9999, 0.5171], ["Si", 0.166, 0.1665, 0.5167], ["Si", 0.3335, 0.5004, 0.5163], ["Si", 0.4997, 0.8329, 0.5169], ["Si", 0.5, 0.3328, 0.5175], ["Si", 0.6669, 0.6662, 0.5171], ["Si", 0.8327, 0.9997, 0.5166], ["Si", 0.6664, 0.1669, 0.5165], ["Si", 0.8326, 0.4996, 0.5177], ["Si", 0.9993, 0.8329, 0.517], ["Si", 0.9998, 0.3347, 0.5171], ["C", 0.1667, 0.5, 0.5038], ["C", 0.3333, 0.8333, 0.5038], ["C", 0.1667, 1.0, 0.5038], ["C", 0.3333, 0.3333, 0.5038], ["C", 0.5, 0.6667, 0.5038], ["C", 0.5, 0.1667, 0.5038], ["C", 0.6667, 0.5, 0.5038], ["C", 0.8333, 0.8333, 0.5038], ["C", 0.6667, 1.0, 0.5038], ["C", 0.8333, 0.3333, 0.5038], ["C", 0.0, 0.6667, 0.5038], ["C", 0.0, 0.1667, 0.5038], ["Si", 0.1667, 0.5, 0.4645], ["Si", 0.3333, 0.8333, 0.4645], ["Si", 0.1667, 1.0, 0.4645], ["Si", 0.3333, 0.3333, 0.4645], ["Si", 0.5, 0.6667, 0.4645], ["Si", 0.5, 0.1667, 0.4645], ["Si", 0.6667, 0.5, 0.4645], ["Si", 0.8333, 0.8333, 0.4645], ["Si", 0.6667, 1.0, 0.4645], ["Si", 0.8333, 0.3333, 0.4645], ["Si", 0.0, 0.6667, 0.4645], ["Si", 0.0, 0.1667, 0.4645], ["C", 0.1667, 0.6667, 0.4514], ["C", 0.3333, 0.0, 0.4514], ["C", 0.1667, 0.1667, 0.4514], ["C", 0.3333, 0.5, 0.4514], ["C", 0.5, 0.8333, 0.4514], ["C", 0.5, 0.3333, 0.4514], ["C", 0.6667, 0.6667, 0.4514], ["C", 0.8333, 0.0, 0.4514], ["C", 0.6667, 0.1667, 0.4514], ["C", 0.8333, 0.5, 0.4514], ["C", 0.0, 0.8333, 0.4514], ["C", 0.0, 0.3333, 0.4514], ["Si", 0.1667, 0.6667, 0.4122], ["Si", 0.3333, 0.0, 0.4122], ["Si", 0.1667, 0.1667, 0.4122], ["Si", 0.3333, 0.5, 0.4122], ["Si", 0.5, 0.8333, 0.4122], ["Si", 0.5, 0.3333, 0.4122], ["Si", 0.6667, 0.6667, 0.4122], ["Si", 0.8333, 0.0, 0.4122], ["Si", 0.6667, 0.1667, 0.4122], ["Si", 0.8333, 0.5, 0.4122], ["Si", 0.0, 0.8333, 0.4122], ["Si", 0.0, 0.3333, 0.4122], ["C", 1.0, 0.5, 0.3993], ["C", 0.1667, 0.8333, 0.3993], ["C", 0.0, 0.0, 0.3993], ["C", 0.1667, 0.3333, 0.3993], ["C", 0.3333, 0.6667, 0.3993], ["C", 0.3333, 0.1667, 0.3993], ["C", 0.5, 0.5, 0.3993], ["C", 0.6667, 0.8333, 0.3993], ["C", 0.5, 1.0, 0.3993], ["C", 0.6667, 0.3333, 0.3993], ["C", 0.8333, 0.6667, 0.3993], ["C", 0.8333, 0.1667, 0.3993], ["Si", 1.0, 0.5, 0.3599], ["Si", 0.1667, 0.8333, 0.3599], ["Si", 0.0, 0.0, 0.3599], ["Si", 0.1667, 0.3333, 0.3599], ["Si", 0.3333, 0.6667, 0.3599], ["Si", 0.3333, 0.1667, 0.3599], ["Si", 0.5, 0.5, 0.3599], ["Si", 0.6667, 0.8333, 0.3599], ["Si", 0.5, 1.0, 0.3599], ["Si", 0.6667, 0.3333, 0.3599], ["Si", 0.8333, 0.6667, 0.3599], ["Si", 0.8333, 0.1667, 0.3599], ["C", 0.1667, 0.6667, 0.3468], ["C", 0.3333, 0.0, 0.3468], ["C", 0.1667, 0.1667, 0.3468], ["C", 0.3333, 0.5, 0.3468], ["C", 0.5, 0.8333, 0.3468], ["C", 0.5, 0.3333, 0.3468], ["C", 0.6667, 0.6667, 0.3468], ["C", 0.8333, 0.0, 0.3468], ["C", 0.6667, 0.1667, 0.3468], ["C", 0.8333, 0.5, 0.3468], ["C", 0.0, 0.8333, 0.3468], ["C", 0.0, 0.3333, 0.3468], ["H", 0.1667, 0.6667, 0.3246], ["H", 0.3333, 0.0, 0.3246], ["H", 0.1667, 0.1667, 0.3246], ["H", 0.3333, 0.5, 0.3246], ["H", 0.5, 0.8333, 0.3246], ["H", 0.5, 0.3333, 0.3246], ["H", 0.6667, 0.6667, 0.3246], ["H", 0.8333, 0.0, 0.3246], ["H", 0.6667, 0.1667, 0.3246], ["H", 0.8333, 0.5, 0.3246], ["H", 0.0, 0.8333, 0.3246], ["H", 0.0, 0.3333, 0.3246], ["Si", 0.0014, 0.4993, 0.9989], ["Si", 0.1693, 0.8437, 0.9993], ["Si", 0.9975, 0.0021, 0.0004], ["Si", 0.1633, 0.3354, 0.9992], ["Si", 0.3375, 0.6701, 0.9989], ["Si", 0.3372, 0.1755, 0.0005], ["Si", 0.5023, 0.5053, 0.0003], ["Si", 0.6687, 0.8358, 0.0007], ["Si", 0.4955, 0.0069, 0.9984], ["Si", 0.6657, 0.3393, 0.0], ["Si", 0.8364, 0.6694, 0.0008], ["Si", 0.8329, 0.1702, 0.0008], ["C", 0.1688, 0.6717, 0.0108], ["C", 0.333, 0.0061, 0.0138], ["C", 0.1657, 0.1693, 0.0122], ["C", 0.333, 0.5018, 0.0124], ["C", 0.5014, 0.8392, 0.0119], ["C", 0.5017, 0.3401, 0.014], ["C", 0.669, 0.6694, 0.0137], ["C", 0.8324, 0.003, 0.0135], ["C", 0.6651, 0.1707, 0.0121], ["C", 0.8358, 0.5027, 0.0125], ["C", 0.0007, 0.8366, 0.0133], ["C", 0.9997, 0.3352, 0.014], ["Si", 0.1672, 0.6676, 0.0513], ["Si", 0.3333, 0.0009, 0.0523], ["Si", 0.1664, 0.1671, 0.0519], ["Si", 0.333, 0.5001, 0.0519], ["Si", 0.5, 0.8346, 0.0517], ["Si", 0.5003, 0.3344, 0.0526], ["Si", 0.667, 0.6668, 0.0526], ["Si", 0.8332, 0.0005, 0.0525], ["Si", 0.666, 0.1672, 0.0518], ["Si", 0.8338, 0.5002, 0.052], ["Si", 0.0004, 0.834, 0.0523], ["Si", 0.0001, 0.3338, 0.0524], ["C", 0.1667, 0.5, 0.0652], ["C", 0.3333, 0.8333, 0.0652], ["C", 0.1667, 1.0, 0.0652], ["C", 0.3333, 0.3333, 0.0652], ["C", 0.5, 0.6667, 0.0652], ["C", 0.5, 0.1667, 0.0652], ["C", 0.6667, 0.5, 0.0652], ["C", 0.8333, 0.8333, 0.0652], ["C", 0.6667, 1.0, 0.0652], ["C", 0.8333, 0.3333, 0.0652], ["C", 0.0, 0.6667, 0.0652], ["C", 0.0, 0.1667, 0.0652], ["Si", 0.1667, 0.5, 0.1046], ["Si", 0.3333, 0.8333, 0.1046], ["Si", 0.1667, 1.0, 0.1046], ["Si", 0.3333, 0.3333, 0.1046], ["Si", 0.5, 0.6667, 0.1046], ["Si", 0.5, 0.1667, 0.1046], ["Si", 0.6667, 0.5, 0.1046], ["Si", 0.8333, 0.8333, 0.1046], ["Si", 0.6667, 1.0, 0.1046], ["Si", 0.8333, 0.3333, 0.1046], ["Si", 0.0, 0.6667, 0.1046], ["Si", 0.0, 0.1667, 0.1046], ["C", 0.1667, 0.6667, 0.1177], ["C", 0.3333, 0.0, 0.1177], ["C", 0.1667, 0.1667, 0.1177], ["C", 0.3333, 0.5, 0.1177], ["C", 0.5, 0.8333, 0.1177], ["C", 0.5, 0.3333, 0.1177], ["C", 0.6667, 0.6667, 0.1177], ["C", 0.8333, 0.0, 0.1177], ["C", 0.6667, 0.1667, 0.1177], ["C", 0.8333, 0.5, 0.1177], ["C", 0.0, 0.8333, 0.1177], ["C", 0.0, 0.3333, 0.1177], ["Si", 0.1667, 0.6667, 0.1569], ["Si", 0.3333, 0.0, 0.1569], ["Si", 0.1667, 0.1667, 0.1569], ["Si", 0.3333, 0.5, 0.1569], ["Si", 0.5, 0.8333, 0.1569], ["Si", 0.5, 0.3333, 0.1569], ["Si", 0.6667, 0.6667, 0.1569], ["Si", 0.8333, 0.0, 0.1569], ["Si", 0.6667, 0.1667, 0.1569], ["Si", 0.8333, 0.5, 0.1569], ["Si", 0.0, 0.8333, 0.1569], ["Si", 0.0, 0.3333, 0.1569], ["C", 1.0, 0.5, 0.1698], ["C", 0.1667, 0.8333, 0.1698], ["C", 0.0, 0.0, 0.1698], ["C", 0.1667, 0.3333, 0.1698], ["C", 0.3333, 0.6667, 0.1698], ["C", 0.3333, 0.1667, 0.1698], ["C", 0.5, 0.5, 0.1698], ["C", 0.6667, 0.8333, 0.1698], ["C", 0.5, 1.0, 0.1698], ["C", 0.6667, 0.3333, 0.1698], ["C", 0.8333, 0.6667, 0.1698], ["C", 0.8333, 0.1667, 0.1698], ["Si", 1.0, 0.5, 0.2091], ["Si", 0.1667, 0.8333, 0.2091], ["Si", 0.0, 0.0, 0.2091], ["Si", 0.1667, 0.3333, 0.2091], ["Si", 0.3333, 0.6667, 0.2091], ["Si", 0.3333, 0.1667, 0.2091], ["Si", 0.5, 0.5, 0.2091], ["Si", 0.6667, 0.8333, 0.2091], ["Si", 0.5, 1.0, 0.2091], ["Si", 0.6667, 0.3333, 0.2091], ["Si", 0.8333, 0.6667, 0.2091], ["Si", 0.8333, 0.1667, 0.2091], ["C", 0.1667, 0.6667, 0.2222], ["C", 0.3333, 0.0, 0.2222], ["C", 0.1667, 0.1667, 0.2222], ["C", 0.3333, 0.5, 0.2222], ["C", 0.5, 0.8333, 0.2222], ["C", 0.5, 0.3333, 0.2222], ["C", 0.6667, 0.6667, 0.2222], ["C", 0.8333, 0.0, 0.2222], ["C", 0.6667, 0.1667, 0.2222], ["C", 0.8333, 0.5, 0.2222], ["C", 0.0, 0.8333, 0.2222], ["C", 0.0, 0.3333, 0.2222], ["H", 0.1667, 0.6667, 0.2445], ["H", 0.3333, 0.0, 0.2445], ["H", 0.1667, 0.1667, 0.2445], ["H", 0.3333, 0.5, 0.2445], ["H", 0.5, 0.8333, 0.2445], ["H", 0.5, 0.3333, 0.2445], ["H", 0.6667, 0.6667, 0.2445], ["H", 0.8333, 0.0, 0.2445], ["H", 0.6667, 0.1667, 0.2445], ["H", 0.8333, 0.5, 0.2445], ["H", 0.0, 0.8333, 0.2445], ["H", 0.0, 0.3333, 0.2445], ["O", 0.426, 0.4862, 0.9173], ["Si", 0.5551, 0.9798, 0.8424], ["Nb", 0.004, 0.6764, 0.6307], ["O", 0.888, 0.3468, 0.7663], ["Si", 0.3533, 0.3732, 0.7165], ["O", 0.4903, 0.5216, 0.7043], ["O", 0.6541, 0.3556, 0.9662], ["O", 0.6168, 0.094, 0.731], ["O", 0.3722, 0.9855, 0.7027], ["O", 0.9932, 0.5355, 0.7158], ["O", 0.6777, 0.8194, 0.9668], ["O", 0.7341, 0.356, 0.7108], ["O", 0.9991, 0.5009, 0.8273], ["O", 0.1964, 0.0797, 0.923], ["O", 0.2984, 0.1517, 0.603], ["O", 0.652, 0.732, 0.6624], ["O", 0.8429, 0.6763, 0.6049], ["O", 0.9757, 0.855, 0.6454], ["Nb", 0.5081, 0.6931, 0.9378], ["O", 0.3973, 0.8473, 0.8324], ["O", 0.9726, 0.9838, 0.9666], ["O", 0.1266, 0.1866, 0.6478], ["O", 0.9816, 0.1595, 0.9186], ["Nb", 0.9805, 0.312, 0.9419], ["Nb", 0.7729, 0.0726, 0.7254], ["O", 0.4021, 0.7472, 0.6842], ["O", 0.936, 0.0378, 0.8637], ["Nb", 0.3659, 0.5643, 0.7688], ["Nb", 0.3182, 0.0255, 0.9405], ["O", 0.6652, 0.2968, 0.6047], ["O", 0.8851, 0.2181, 0.7021], ["Nb", 0.2815, 0.4807, 0.8912], ["O", 0.2631, 0.5552, 0.8544], ["O", 0.318, 0.4713, 0.6478], ["O", 0.5192, 0.5589, 0.7862], ["O", 0.1601, 0.3716, 0.7889], ["Nb", 0.7204, 0.5836, 0.7871], ["O", 0.1273, 0.7591, 0.8447], ["Si", 0.4642, 0.8777, 0.903], ["O", 0.5312, 0.9994, 0.6532], ["Nb", 0.9048, 0.4052, 0.6835], ["O", 0.956, 0.8697, 0.9094], ["O", 0.9124, 0.6322, 0.7711], ["O", 0.365, 0.6702, 0.9652], ["Nb", 0.0786, 0.0992, 0.8933], ["O", 0.1766, 0.8768, 0.9657], ["Si", 0.332, 0.4971, 0.6148], ["O", 0.8398, 0.1758, 0.9668], ["Nb", 0.216, 0.6574, 0.8288], ["O", 0.0045, 0.5383, 0.6047], ["O", 0.1763, 0.7386, 0.6517], ["Nb", 0.8545, 0.8241, 0.9426], ["O", 0.8988, 0.5496, 0.66], ["O", 0.5677, 0.8933, 0.9288], ["O", 0.5137, 0.5158, 0.966], ["O", 0.673, 0.8252, 0.6024], ["Nb", 0.3521, 0.897, 0.6689], ["O", 0.5171, 0.0082, 0.602], ["O", 0.8601, 0.3525, 0.9185], ["O", 0.2173, 0.2879, 0.8798], ["O", 0.9974, 0.4759, 0.9656], ["Nb", 0.5432, 0.3802, 0.9381], ["O", 0.154, 0.9874, 0.8724], ["Nb", 0.0223, 0.792, 0.8718], ["O", 0.2685, 0.0122, 0.6535], ["O", 0.6707, 0.4652, 0.754], ["O", 0.456, 0.6929, 0.7413], ["O", 0.707, 0.8825, 0.7111], ["Nb", 0.1525, 0.0435, 0.6301], ["O", 0.8259, 0.1668, 0.6018], ["O", 0.969, 0.6231, 0.8953], ["O", 0.551, 0.9683, 0.8763], ["Nb", 0.8469, 0.9272, 0.83], ["O", 0.8913, 0.099, 0.756], ["O", 0.4692, 0.0178, 0.9655], ["O", 0.9798, 0.0675, 0.8062], ["O", 0.0666, 0.3999, 0.6674], ["O", 0.138, 0.4541, 0.9129], ["Nb", 0.7902, 0.8558, 0.6344], ["O", 0.2864, 0.4063, 0.7435], ["O", 0.3361, 0.644, 0.6032], ["O", 0.8725, 0.2298, 0.8186], ["Nb", 0.8008, 0.3516, 0.8322], ["O", 0.8474, 0.6796, 0.966], ["Nb", 0.6784, 0.1474, 0.6265], ["O", 0.7832, 0.3858, 0.8694], ["O", 0.7679, 0.268, 0.6566], ["O", 0.4055, 0.2607, 0.7259], ["O", 0.7922, 0.0139, 0.6449], ["O", 0.717, 0.4535, 0.8136], ["Si", 0.833, 0.4619, 0.9], ["O", 0.3564, 0.1975, 0.9669], ["O", 0.7014, 0.4775, 0.914], ["O", 0.1423, 0.3308, 0.9655], ["Nb", 0.5454, 0.7155, 0.6959], ["O", 0.6819, 0.7182, 0.9218], ["O", 0.6733, 0.9296, 0.832], ["Si", 0.1788, 0.3398, 0.664], ["O", 0.1478, 0.8469, 0.6039], ["O", 0.2726, 0.6475, 0.7921], ["Nb", 0.5217, 0.1983, 0.7077], ["O", 0.3348, 0.9072, 0.9118], ["O", 0.4767, 0.4993, 0.6028], ["Nb", 0.9766, 0.2319, 0.7873], ["O", 0.228, 0.3093, 0.6936], ["O", 0.4022, 0.6995, 0.9008], ["O", 0.985, 0.9958, 0.6026], ["O", 0.1865, 0.3588, 0.6015], ["O", 0.5134, 0.2431, 0.674], ["O", 0.8696, 0.7756, 0.8516], ["Nb", 0.8575, 0.4751, 0.7459], ["O", 0.4752, 0.2084, 0.9209], ["O", 0.7876, 0.7726, 0.8011], ["O", 0.6168, 0.1485, 0.8343]]}, "structure_after_r2scan": {"lattice_angstrom": [[9.228, 5.328, 0.0], [-9.228, 5.328, 0.0], [0.0, 0.0, 48.155]], "sites_fractional": [["Si", 0.0, 0.503, 0.5695], ["Si", 0.165, 0.8352, 0.569], ["Si", 0.9973, 0.9982, 0.5686], ["Si", 0.1676, 0.3345, 0.5683], ["Si", 0.3347, 0.664, 0.5694], ["Si", 0.3296, 0.1643, 0.5683], ["Si", 0.4996, 0.4992, 0.5679], ["Si", 0.668, 0.8329, 0.5691], ["Si", 0.4987, 0.0012, 0.5685], ["Si", 0.6649, 0.3296, 0.5695], ["Si", 0.8347, 0.666, 0.57], ["Si", 0.8277, 0.1646, 0.5692], ["C", 0.1687, 0.6681, 0.5569], ["C", 0.3316, 0.9993, 0.5557], ["C", 0.1637, 0.166, 0.5559], ["C", 0.3334, 0.4997, 0.5546], ["C", 0.4998, 0.8326, 0.557], ["C", 0.4991, 0.3315, 0.5566], ["C", 0.6677, 0.6657, 0.5564], ["C", 0.8326, 0.0007, 0.5561], ["C", 0.6652, 0.1662, 0.555], ["C", 0.8315, 0.4984, 0.5567], ["C", 0.9982, 0.8325, 0.5556], ["C", 0.9983, 0.3335, 0.5575], ["Si", 0.1673, 0.6671, 0.5172], ["Si", 0.3328, 0.9997, 0.5167], ["Si", 0.1659, 0.1663, 0.5167], ["Si", 0.3333, 0.5001, 0.5163], ["Si", 0.4998, 0.8329, 0.5172], ["Si", 0.5, 0.3327, 0.517], ["Si", 0.6672, 0.6665, 0.517], ["Si", 0.8332, 0.0002, 0.5169], ["Si", 0.6665, 0.1668, 0.5165], ["Si", 0.8328, 0.4996, 0.5172], ["Si", 0.9994, 0.833, 0.5168], ["Si", 0.9993, 0.3333, 0.5173], ["C", 0.1667, 0.5, 0.5038], ["C", 0.3333, 0.8333, 0.5038], ["C", 0.1667, 1.0, 0.5038], ["C", 0.3333, 0.3333, 0.5038], ["C", 0.5, 0.6667, 0.5038], ["C", 0.5, 0.1667, 0.5038], ["C", 0.6667, 0.5, 0.5038], ["C", 0.8333, 0.8333, 0.5038], ["C", 0.6667, 1.0, 0.5038], ["C", 0.8333, 0.3333, 0.5038], ["C", 0.0, 0.6667, 0.5038], ["C", 0.0, 0.1667, 0.5038], ["Si", 0.1667, 0.5, 0.4645], ["Si", 0.3333, 0.8333, 0.4645], ["Si", 0.1667, 1.0, 0.4645], ["Si", 0.3333, 0.3333, 0.4645], ["Si", 0.5, 0.6667, 0.4645], ["Si", 0.5, 0.1667, 0.4645], ["Si", 0.6667, 0.5, 0.4645], ["Si", 0.8333, 0.8333, 0.4645], ["Si", 0.6667, 1.0, 0.4645], ["Si", 0.8333, 0.3333, 0.4645], ["Si", 0.0, 0.6667, 0.4645], ["Si", 0.0, 0.1667, 0.4645], ["C", 0.1667, 0.6667, 0.4514], ["C", 0.3333, 0.0, 0.4514], ["C", 0.1667, 0.1667, 0.4514], ["C", 0.3333, 0.5, 0.4514], ["C", 0.5, 0.8333, 0.4514], ["C", 0.5, 0.3333, 0.4514], ["C", 0.6667, 0.6667, 0.4514], ["C", 0.8333, 0.0, 0.4514], ["C", 0.6667, 0.1667, 0.4514], ["C", 0.8333, 0.5, 0.4514], ["C", 0.0, 0.8333, 0.4514], ["C", 0.0, 0.3333, 0.4514], ["Si", 0.1667, 0.6667, 0.4122], ["Si", 0.3333, 0.0, 0.4122], ["Si", 0.1667, 0.1667, 0.4122], ["Si", 0.3333, 0.5, 0.4122], ["Si", 0.5, 0.8333, 0.4122], ["Si", 0.5, 0.3333, 0.4122], ["Si", 0.6667, 0.6667, 0.4122], ["Si", 0.8333, 0.0, 0.4122], ["Si", 0.6667, 0.1667, 0.4122], ["Si", 0.8333, 0.5, 0.4122], ["Si", 0.0, 0.8333, 0.4122], ["Si", 0.0, 0.3333, 0.4122], ["C", 1.0, 0.5, 0.3993], ["C", 0.1667, 0.8333, 0.3993], ["C", 0.0, 0.0, 0.3993], ["C", 0.1667, 0.3333, 0.3993], ["C", 0.3333, 0.6667, 0.3993], ["C", 0.3333, 0.1667, 0.3993], ["C", 0.5, 0.5, 0.3993], ["C", 0.6667, 0.8333, 0.3993], ["C", 0.5, 1.0, 0.3993], ["C", 0.6667, 0.3333, 0.3993], ["C", 0.8333, 0.6667, 0.3993], ["C", 0.8333, 0.1667, 0.3993], ["Si", 1.0, 0.5, 0.3599], ["Si", 0.1667, 0.8333, 0.3599], ["Si", 0.0, 0.0, 0.3599], ["Si", 0.1667, 0.3333, 0.3599], ["Si", 0.3333, 0.6667, 0.3599], ["Si", 0.3333, 0.1667, 0.3599], ["Si", 0.5, 0.5, 0.3599], ["Si", 0.6667, 0.8333, 0.3599], ["Si", 0.5, 1.0, 0.3599], ["Si", 0.6667, 0.3333, 0.3599], ["Si", 0.8333, 0.6667, 0.3599], ["Si", 0.8333, 0.1667, 0.3599], ["C", 0.1667, 0.6667, 0.3468], ["C", 0.3333, 0.0, 0.3468], ["C", 0.1667, 0.1667, 0.3468], ["C", 0.3333, 0.5, 0.3468], ["C", 0.5, 0.8333, 0.3468], ["C", 0.5, 0.3333, 0.3468], ["C", 0.6667, 0.6667, 0.3468], ["C", 0.8333, 0.0, 0.3468], ["C", 0.6667, 0.1667, 0.3468], ["C", 0.8333, 0.5, 0.3468], ["C", 0.0, 0.8333, 0.3468], ["C", 0.0, 0.3333, 0.3468], ["H", 0.1667, 0.6667, 0.3246], ["H", 0.3333, 0.0, 0.3246], ["H", 0.1667, 0.1667, 0.3246], ["H", 0.3333, 0.5, 0.3246], ["H", 0.5, 0.8333, 0.3246], ["H", 0.5, 0.3333, 0.3246], ["H", 0.6667, 0.6667, 0.3246], ["H", 0.8333, 0.0, 0.3246], ["H", 0.6667, 0.1667, 0.3246], ["H", 0.8333, 0.5, 0.3246], ["H", 0.0, 0.8333, 0.3246], ["H", 0.0, 0.3333, 0.3246], ["Si", 0.0003, 0.4948, 0.9988], ["Si", 0.1686, 0.8393, 0.9996], ["Si", 0.9973, 0.9984, 0.0006], ["Si", 0.163, 0.3315, 0.9994], ["Si", 0.3371, 0.6662, 0.9992], ["Si", 0.3368, 0.1717, 0.0004], ["Si", 0.5019, 0.5014, 0.0009], ["Si", 0.6689, 0.8323, 0.001], ["Si", 0.4959, 0.0028, 0.9989], ["Si", 0.666, 0.3361, 0.0004], ["Si", 0.8364, 0.6663, 0.0012], ["Si", 0.8322, 0.1656, 0.0011], ["C", 0.168, 0.6678, 0.0106], ["C", 0.333, 0.0029, 0.0137], ["C", 0.166, 0.1661, 0.0122], ["C", 0.3325, 0.4984, 0.0127], ["C", 0.5015, 0.836, 0.0119], ["C", 0.5012, 0.3361, 0.014], ["C", 0.6688, 0.6663, 0.0138], ["C", 0.8324, 0.9996, 0.0136], ["C", 0.6651, 0.1675, 0.0122], ["C", 0.8359, 0.4998, 0.0126], ["C", 0.001, 0.8338, 0.0134], ["C", 0.9992, 0.3318, 0.014], ["Si", 0.1669, 0.6667, 0.0513], ["Si", 0.3332, 0.0004, 0.0523], ["Si", 0.1664, 0.1664, 0.0519], ["Si", 0.3327, 0.4993, 0.052], ["Si", 0.5002, 0.8341, 0.0518], ["Si", 0.5001, 0.3337, 0.0526], ["Si", 0.667, 0.6663, 0.0526], ["Si", 0.8331, 0.9999, 0.0526], ["Si", 0.666, 0.1667, 0.0519], ["Si", 0.8339, 0.4997, 0.0521], ["Si", 0.0004, 0.8335, 0.0524], ["Si", 1.0, 0.3332, 0.0524], ["C", 0.1667, 0.5, 0.0652], ["C", 0.3333, 0.8333, 0.0652], ["C", 0.1667, 1.0, 0.0652], ["C", 0.3333, 0.3333, 0.0652], ["C", 0.5, 0.6667, 0.0652], ["C", 0.5, 0.1667, 0.0652], ["C", 0.6667, 0.5, 0.0652], ["C", 0.8333, 0.8333, 0.0652], ["C", 0.6667, 1.0, 0.0652], ["C", 0.8333, 0.3333, 0.0652], ["C", 0.0, 0.6667, 0.0652], ["C", 0.0, 0.1667, 0.0652], ["Si", 0.1667, 0.5, 0.1046], ["Si", 0.3333, 0.8333, 0.1046], ["Si", 0.1667, 1.0, 0.1046], ["Si", 0.3333, 0.3333, 0.1046], ["Si", 0.5, 0.6667, 0.1046], ["Si", 0.5, 0.1667, 0.1046], ["Si", 0.6667, 0.5, 0.1046], ["Si", 0.8333, 0.8333, 0.1046], ["Si", 0.6667, 1.0, 0.1046], ["Si", 0.8333, 0.3333, 0.1046], ["Si", 0.0, 0.6667, 0.1046], ["Si", 0.0, 0.1667, 0.1046], ["C", 0.1667, 0.6667, 0.1177], ["C", 0.3333, 0.0, 0.1177], ["C", 0.1667, 0.1667, 0.1177], ["C", 0.3333, 0.5, 0.1177], ["C", 0.5, 0.8333, 0.1177], ["C", 0.5, 0.3333, 0.1177], ["C", 0.6667, 0.6667, 0.1177], ["C", 0.8333, 0.0, 0.1177], ["C", 0.6667, 0.1667, 0.1177], ["C", 0.8333, 0.5, 0.1177], ["C", 0.0, 0.8333, 0.1177], ["C", 0.0, 0.3333, 0.1177], ["Si", 0.1667, 0.6667, 0.1569], ["Si", 0.3333, 0.0, 0.1569], ["Si", 0.1667, 0.1667, 0.1569], ["Si", 0.3333, 0.5, 0.1569], ["Si", 0.5, 0.8333, 0.1569], ["Si", 0.5, 0.3333, 0.1569], ["Si", 0.6667, 0.6667, 0.1569], ["Si", 0.8333, 0.0, 0.1569], ["Si", 0.6667, 0.1667, 0.1569], ["Si", 0.8333, 0.5, 0.1569], ["Si", 0.0, 0.8333, 0.1569], ["Si", 0.0, 0.3333, 0.1569], ["C", 1.0, 0.5, 0.1698], ["C", 0.1667, 0.8333, 0.1698], ["C", 0.0, 0.0, 0.1698], ["C", 0.1667, 0.3333, 0.1698], ["C", 0.3333, 0.6667, 0.1698], ["C", 0.3333, 0.1667, 0.1698], ["C", 0.5, 0.5, 0.1698], ["C", 0.6667, 0.8333, 0.1698], ["C", 0.5, 1.0, 0.1698], ["C", 0.6667, 0.3333, 0.1698], ["C", 0.8333, 0.6667, 0.1698], ["C", 0.8333, 0.1667, 0.1698], ["Si", 1.0, 0.5, 0.2091], ["Si", 0.1667, 0.8333, 0.2091], ["Si", 0.0, 0.0, 0.2091], ["Si", 0.1667, 0.3333, 0.2091], ["Si", 0.3333, 0.6667, 0.2091], ["Si", 0.3333, 0.1667, 0.2091], ["Si", 0.5, 0.5, 0.2091], ["Si", 0.6667, 0.8333, 0.2091], ["Si", 0.5, 1.0, 0.2091], ["Si", 0.6667, 0.3333, 0.2091], ["Si", 0.8333, 0.6667, 0.2091], ["Si", 0.8333, 0.1667, 0.2091], ["C", 0.1667, 0.6667, 0.2222], ["C", 0.3333, 0.0, 0.2222], ["C", 0.1667, 0.1667, 0.2222], ["C", 0.3333, 0.5, 0.2222], ["C", 0.5, 0.8333, 0.2222], ["C", 0.5, 0.3333, 0.2222], ["C", 0.6667, 0.6667, 0.2222], ["C", 0.8333, 0.0, 0.2222], ["C", 0.6667, 0.1667, 0.2222], ["C", 0.8333, 0.5, 0.2222], ["C", 0.0, 0.8333, 0.2222], ["C", 0.0, 0.3333, 0.2222], ["H", 0.1667, 0.6667, 0.2445], ["H", 0.3333, 0.0, 0.2445], ["H", 0.1667, 0.1667, 0.2445], ["H", 0.3333, 0.5, 0.2445], ["H", 0.5, 0.8333, 0.2445], ["H", 0.5, 0.3333, 0.2445], ["H", 0.6667, 0.6667, 0.2445], ["H", 0.8333, 0.0, 0.2445], ["H", 0.6667, 0.1667, 0.2445], ["H", 0.8333, 0.5, 0.2445], ["H", 0.0, 0.8333, 0.2445], ["H", 0.0, 0.3333, 0.2445], ["O", 0.4229, 0.4647, 0.9188], ["Si", 0.5501, 0.9481, 0.8425], ["Nb", 0.0109, 0.6637, 0.6299], ["O", 0.8624, 0.3008, 0.761], ["Si", 0.3846, 0.3546, 0.7159], ["O", 0.52, 0.5089, 0.7048], ["O", 0.655, 0.3488, 0.9665], ["O", 0.6282, 0.0555, 0.7171], ["O", 0.3806, 0.9583, 0.6962], ["O", 0.9945, 0.5101, 0.7142], ["O", 0.6787, 0.8131, 0.9671], ["O", 0.7382, 0.3278, 0.7055], ["O", 0.9903, 0.4624, 0.8314], ["O", 0.1952, 0.0648, 0.9224], ["O", 0.3082, 0.1498, 0.6021], ["O", 0.6673, 0.6813, 0.6529], ["O", 0.849, 0.6722, 0.6042], ["O", 0.9981, 0.8395, 0.6446], ["Nb", 0.5055, 0.6753, 0.9389], ["O", 0.3903, 0.821, 0.8321], ["O", 0.9733, 0.9773, 0.9667], ["O", 0.1603, 0.1758, 0.6498], ["O", 0.9757, 0.1408, 0.9183], ["Nb", 0.9779, 0.3018, 0.9428], ["Nb", 0.7845, 0.0337, 0.7161], ["O", 0.4225, 0.718, 0.6787], ["O", 0.9346, 0.0184, 0.8614], ["Nb", 0.3479, 0.4999, 0.7715], ["Nb", 0.3213, 0.0118, 0.9407], ["O", 0.6618, 0.3116, 0.6038], ["O", 0.9162, 0.2044, 0.7011], ["Nb", 0.2796, 0.4558, 0.8924], ["O", 0.2663, 0.5358, 0.8568], ["O", 0.3423, 0.4644, 0.6476], ["O", 0.5245, 0.5286, 0.7882], ["O", 0.1314, 0.3242, 0.7782], ["Nb", 0.7193, 0.5548, 0.7867], ["O", 0.112, 0.7299, 0.8433], ["Si", 0.4603, 0.8548, 0.9037], ["O", 0.5533, 0.9773, 0.6508], ["Nb", 0.9262, 0.3865, 0.6811], ["O", 0.9463, 0.8541, 0.9094], ["O", 0.9141, 0.5905, 0.7711], ["O", 0.3638, 0.662, 0.9656], ["Nb", 0.0717, 0.0757, 0.8948], ["O", 0.1772, 0.8693, 0.9657], ["Si", 0.3404, 0.4929, 0.6146], ["O", 0.8368, 0.1645, 0.967], ["Nb", 0.2126, 0.6303, 0.831], ["O", 0.0051, 0.5276, 0.6034], ["O", 0.1874, 0.7138, 0.6482], ["Nb", 0.8504, 0.8165, 0.9435], ["O", 0.9102, 0.5312, 0.6586], ["O", 0.5671, 0.8768, 0.9291], ["O", 0.513, 0.5084, 0.9665], ["O", 0.6863, 0.8375, 0.6028], ["Nb", 0.3688, 0.861, 0.6644], ["O", 0.5046, 0.0156, 0.602], ["O", 0.854, 0.334, 0.9187], ["O", 0.2117, 0.2643, 0.8806], ["O", 0.9945, 0.4658, 0.9654], ["Nb", 0.5379, 0.3644, 0.9388], ["O", 0.144, 0.9597, 0.8723], ["Nb", 0.0136, 0.7661, 0.8712], ["O", 0.2942, 0.9909, 0.6488], ["O", 0.6726, 0.4493, 0.7511], ["O", 0.3969, 0.6295, 0.7463], ["O", 0.7115, 0.8318, 0.7044], ["Nb", 0.174, 0.0289, 0.6293], ["O", 0.8033, 0.1576, 0.6032], ["O", 0.9614, 0.6008, 0.8955], ["O", 0.5454, 0.9335, 0.8762], ["Nb", 0.8439, 0.9029, 0.8299], ["O", 0.8503, 0.0415, 0.752], ["O", 0.4698, 0.0094, 0.9655], ["O", 0.9645, 0.0354, 0.8029], ["O", 0.0894, 0.3881, 0.6651], ["O", 0.1335, 0.432, 0.9132], ["Nb", 0.8179, 0.8472, 0.631], ["O", 0.3375, 0.3498, 0.7473], ["O", 0.3411, 0.6399, 0.6038], ["O", 0.8567, 0.2031, 0.8127], ["Nb", 0.7939, 0.3216, 0.8327], ["O", 0.8479, 0.6742, 0.9663], ["Nb", 0.6575, 0.1601, 0.6264], ["O", 0.7684, 0.3592, 0.8699], ["O", 0.7963, 0.2446, 0.6554], ["O", 0.433, 0.2329, 0.713], ["O", 0.8329, 0.9786, 0.6537], ["O", 0.7134, 0.4189, 0.8128], ["Si", 0.8232, 0.44, 0.8999], ["O", 0.3567, 0.1896, 0.9665], ["O", 0.6944, 0.4596, 0.914], ["O", 0.1417, 0.3236, 0.9657], ["Nb", 0.5688, 0.6769, 0.6846], ["O", 0.6775, 0.6991, 0.9228], ["O", 0.6654, 0.8957, 0.8312], ["Si", 0.2049, 0.3308, 0.6642], ["O", 0.1544, 0.842, 0.6029], ["O", 0.2553, 0.5827, 0.7975], ["Nb", 0.5454, 0.1692, 0.6954], ["O", 0.335, 0.8915, 0.9123], ["O", 0.4835, 0.4972, 0.6018], ["Nb", 0.9471, 0.1839, 0.7818], ["O", 0.2516, 0.3209, 0.6955], ["O", 0.3944, 0.676, 0.9032], ["O", 0.9941, 0.9916, 0.6031], ["O", 0.1918, 0.3554, 0.6022], ["O", 0.5474, 0.2155, 0.6599], ["O", 0.8574, 0.7493, 0.852], ["Nb", 0.8523, 0.4471, 0.7435], ["O", 0.4757, 0.1926, 0.9213], ["O", 0.7966, 0.7416, 0.8006], ["O", 0.6136, 0.1172, 0.8351]]}, "definitions": "The barrier for holes is the channel's valence edge less the insulator's, and that for electrons is the insulator's conduction edge less the channel's. By our own rule, the glass's valence edge passes over one filled level for every 20 anions, which in oxides usually puts it 0.2 to 0.7 eV under the highest, and with nitrogen can put it further. Its conduction edge passes over up to as many empty levels that are spread over fewer than ten atoms.", "run_times": ["r²SCAN and HSE06 on the channel's crystal (8 atoms): 8 s on 16 vCPUs (Intel Xeon).", "melt, quench and vibrations of the glass with PET-MAD, 6 runs (102 atoms): 1,927 to 2,257 s each on 4 vCPUs (AMD EPYC).", "r²SCAN relaxation of the glass in the DFT code, 6 runs (102 atoms): 293 to 1,144 s each on 16 vCPUs (AMD EPYC, Intel Xeon).", "levels of the glass in the DFT code, once with HSE06 and twice with dielectric-dependent PBE0, 6 runs (102 atoms): 356 to 1,213 s each on 16 vCPUs (AMD EPYC, Intel Xeon).", "melt and quench of the insulator on the channel with PET-MAD, 10 runs (282 atoms): 1,408 to 6,523 s each on 16 vCPUs (AMD EPYC).", "r²SCAN relaxation of the stack in the DFT code, 10 runs (378 atoms): 264 to 439 s each on 16 vCPUs (AMD EPYC, Intel Xeon)."]}